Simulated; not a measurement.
{"formula": "C9H15NO7", "space_group": "Cc", "property": "band gap", "method": {"name": "HSE06, without phonons or spin–orbit coupling, but for the values that name the coupling", "program": "dft"}, "notes": ["HSE06's band edges were sought on its k-mesh, at points where the ground state's bands lie at or near their edges, and where its own levels pointed to a narrower gap. So a place that symmetry doesn't fix is usually taken from those bands, and is only rough.", "Coordinates of k are in the reciprocal axes of the conventional cell."], "structure": {"cell": {"a": 4.939, "b": 18.058, "c": 11.723, "beta": 93.11}, "sites": [["C", "4a", 0, 0.0685, 0], ["C", "4a", 0.0083, 0.1987, 0.6079], ["C", "4a", 0.0767, 0.1236, 0.0924], ["C", "4a", 0.2289, 0.0835, 0.1918], ["C", "4a", 0.2505, 0.1861, 0.0505], ["C", "4a", 0.2977, 0.1363, 0.2906], ["C", "4a", 0.3131, 0.2426, 0.1449], ["C", "4a", 0.4469, 0.2064, 0.2528], ["C", "4a", 0.4818, 0.0996, 0.3822], ["H", "4a", 0.0761, 0.4707, 0.2646], ["H", "4a", 0.1089, 0.0374, 0.2222], ["H", "4a", 0.1105, 0.1532, 0.3296], ["H", "4a", 0.1557, 0.3087, 0.7358], ["H", "4a", 0.1267, 0.27, 0.1688], ["H", "4a", 0.1512, 0.2135, 0.9765], ["H", "4a", 0.2343, 0.4, 0.1966], ["H", "4a", 0.2528, 0.4898, 0.9594], ["H", "4a", 0.3061, 0.1774, 0.5087], ["H", "4a", 0.3576, 0.1122, 0.8611], ["H", "4a", 0.4169, 0.0616, 0.1596], ["H", "4a", 0.3856, 0.3546, 0.6218], ["H", "4a", 0.4412, 0.1632, 0.0232], ["H", "4a", 0.3919, 0.088, 0.6745], ["H", "4a", 0.4569, 0.2469, 0.322], ["O", "4a", 0.0194, 0.3675, 0.3238], ["O", "4a", 0.0244, 0.1366, 0.6524], ["O", "4a", 0.1069, 0.0646, 0.9078], ["O", "4a", 0.1342, 0.4525, 0.8532], ["O", "4a", 0.1691, 0.2208, 0.5308], ["O", "4a", 0.3076, 0.4768, 0.5283], ["O", "4a", 0.4896, 0.1241, 0.4833], ["N", "4a", 0.0549, 0.417, 0.2328]], "relaxed_in": "r²SCAN+rVV10", "starting_structure": "a measured one from the Crystallography Open Database"}, "values": {"band_gap_eV": 6.5, "gap_type": "indirect", "valence_top_at": "near k = (0.45, 1, −0.24)", "conduction_bottom_at": "zone-boundary point k = (0, 1, 0)", "least_direct_gap_eV": 6.55, "least_direct_gap_at": "zone-boundary point k = (0, 1, 0)", "band_gap_with_spin_orbit_eV": 6.5}, "ground_state": {"method": "r²SCAN+rVV10", "program": "dft", "energy_above_hull_meV_per_atom": 170, "band_gap_eV": 5.21, "magnetic_order": "none"}, "notes_on_the_results": {"notes": ["Spin–orbit coupling doesn't change the gap in r²SCAN on this structure, and so is taken not to change HSE06's."], "on_the_method": {"known_error": "In our tests on 19 crystals other than halides to which it gave over 6 eV, HSE06 missed the measured gap, mostly an edge of absorption, by 0.65 eV on average, and was usually too narrow."}}, "run_times": {"this_property": ["HSE06 single point with band energies (64 atoms, 10 k-points, bands at 5 k-points): 75 s on 16 vCPUs (Intel Xeon).", "r²SCAN single point, 2 runs (64 atoms): 11 s (20 k-points) and 41 s (80 k-points) on 16 vCPUs (Intel Xeon).", "r²SCAN single point with band energies, 2 runs (64 atoms, 20 k-points): 37 s (bands at 25 k-points) and 46 s (bands at 60 k-points) on 16 vCPUs (Intel Xeon).", "r²SCAN+SOC single point with band energies (64 atoms, 20 k-points, with a search for the band edges over many further k-points): 2.4 min on 16 vCPUs (Intel Xeon).", "Together these used 95 vCPU-minutes.", "Of these, the runs added for a study of the band edges with spin–orbit coupling (methods run: r²SCAN, r²SCAN+SOC) used 75 vCPU-minutes.", "A calculation may also rest on runs that weren't added for it."]}}